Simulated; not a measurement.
{"formula": "Tl2HfBr2Cl4", "space_group": "C2/m", "property": "electric field gradients and quadrupole couplings", "method": {"name": "r²SCAN+rVV10", "program": "dft", "known_error": "In our tests on 74 crystals, 83 quadrupole couplings of various elements lay typically 10% from the measured ones, and within 25% four times in five, though small ones can be far off."}, "notes": ["The gradients are for atoms at rest. Vzz is the tensor's principal value of largest size. A coupling is the size of eQVzz/h, for the isotope's tabulated quadrupole moment Q (Stone, IAEA, INDC(NDS)-0833, 2021).", "Spin–orbit coupling is left out, which can move the gradients at and beside Tl and Hf. In our tests it moved some heavy elements' by next to nothing, and Bi's in Bi₂Se₃ by over half.", "We haven't compared a gradient at Tl with measurement, so the known error doesn't cover it.", "The remaining notes are on the crystal's structure and ground state.", "The gap of a halide in r²SCAN+rVV10 is typically 25 to 35% too narrow, by our tests."], "values": {"sites": {"Tl": {"Vzz_1e21_V_per_m2": 3.28, "asymmetry": 0.34}, "Hf": {"Vzz_1e21_V_per_m2": 12.4, "asymmetry": 0.08, "isotope": "177Hf", "quadrupole_coupling_size_MHz": 1007, "highest_NQR_line_MHz": 216}, "Br": {"Vzz_1e21_V_per_m2": 9.11, "asymmetry": 0.02, "isotope": "79Br", "quadrupole_coupling_size_MHz": 68.0, "highest_NQR_line_MHz": 34.0}, "Cl": {"Vzz_1e21_V_per_m2": 3.78, "asymmetry": 0.2, "Vzz_axis": "towards a neighbouring Hf", "isotope": "35Cl", "quadrupole_coupling_size_MHz": 7.47, "highest_NQR_line_MHz": 3.76}}}, "structure": {"cell": {"a": 12.6, "b": 7.009, "c": 7.064, "beta": 124.54}, "sites": [["Tl", "4i", 0.2475, 0, 0.7689], ["Hf", "2a", 0, 0, 0], ["Br", "4i", 0.2508, 0, 0.2951], ["Cl", "8j", 0.0201, 0.2452, 0.7773]], "relaxed_in": "r²SCAN+rVV10", "starting_structure": "a calculated one from the Alexandria database"}, "ground_state": {"method": "r²SCAN+rVV10", "program": "dft", "energy_above_hull_meV_per_atom": 2, "magnetic_order": "none"}, "notes_on_the_results": {"notes": ["By Löwdin's projections, Cl's p orbital along the axis of Vzz holds 1.76 electrons, and the two across it 1.82 each on average. These counts move charge from anions to cations, so they compare only between sites with like neighbours, and to about 0.03 electron. In our tests an imbalance of under 0.2 electron followed the gradient poorly."]}, "run_times": {"this_property": ["r²SCAN+rVV10 single point with electric field gradients (9 atoms, 144 k-points): 41 s on 4 vCPUs (Intel Xeon).", "r²SCAN+rVV10 single point (9 atoms, 144 k-points): 47 s on 4 vCPUs (Intel Xeon).", "Together these used 5.9 vCPU-minutes."]}}